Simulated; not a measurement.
{"formula": "K3LaBi2Te6", "space_group": "C2/m", "property": "electric field gradients and quadrupole couplings", "method": {"name": "r²SCAN+rVV10", "program": "dft", "known_error": "In our tests on 74 crystals, 83 quadrupole couplings of various elements lay typically 10% from the measured ones, and within 25% four times in five, though small ones can be far off."}, "notes": ["The gradients are for atoms at rest. Vzz is the tensor's principal value of largest size. A coupling is the size of eQVzz/h, for the isotope's tabulated quadrupole moment Q (Stone, IAEA, INDC(NDS)-0833, 2021, and for Bi arXiv:2503.19488). A site's number counts its element's sites in the structure's order. The gradients are calculated with harder PAW data than usual, which can change the gradients at elements other than Bi by about a tenth.", "Spin–orbit coupling is left out, which can move the gradients at and beside Bi and Te. In our tests it moved some heavy elements' by next to nothing, and Bi's in Bi₂Se₃ by over half.", "The remaining notes are on the crystal's structure and ground state.", "Without spin–orbit coupling, the gap in r²SCAN+rVV10 of a compound of Pb, Bi or Po can be far wider than the real one, as it is in PbTe and Bi₂Te₃.", "With spin–orbit coupling a gap in r²SCAN+rVV10 is usually too narrow, so it needn't be nearer the real one than the gap without."], "values": {"sites": {"K1": {"Vzz_1e21_V_per_m2": -1.05, "asymmetry": 0.15, "isotope": "39K", "quadrupole_coupling_size_MHz": 1.53, "highest_NQR_line_MHz": 0.77}, "K2": {"Vzz_1e21_V_per_m2": -0.85, "asymmetry": 0.33, "isotope": "39K", "quadrupole_coupling_size_MHz": 1.23, "highest_NQR_line_MHz": 0.627}, "La": {"Vzz_1e21_V_per_m2": 2.63, "asymmetry": 0.02, "isotope": "139La", "quadrupole_coupling_size_MHz": 13.1, "highest_NQR_line_MHz": 2.8}, "Bi": {"Vzz_1e21_V_per_m2": -3.27, "asymmetry": 0.06, "Vzz_axis": "at 55° to its shortest bond (to Te)", "isotope": "209Bi", "quadrupole_coupling_size_MHz": 33.3, "highest_NQR_line_MHz": 5.56}, "Te1": {"Vzz_1e21_V_per_m2": -24.1, "asymmetry": 0.15}, "Te2": {"Vzz_1e21_V_per_m2": -24.4, "asymmetry": 0.15}}}, "structure": {"cell": {"a": 7.949, "b": 13.77, "c": 8.559, "beta": 108.06}, "sites": [["K", "2a", 0, 0, 0], ["K", "4g", 0, 0.3347, 0], ["La", "2d", 0, 0.5, 0.5], ["Bi", "4h", 0, 0.167, 0.5], ["Te", "4i", 0.2312, 0, 0.7168], ["Te", "8j", 0.243, 0.3294, 0.7171]], "relaxed_in": "r²SCAN+rVV10", "starting_structure": "a calculated one from the Alexandria database"}, "ground_state": {"method": "r²SCAN+rVV10", "program": "dft", "energy_above_hull_meV_per_atom": 7, "magnetic_order": "none"}, "notes_on_the_results": {"notes": ["By Löwdin's projections, Bi's p orbital along the axis of Vzz holds 0.83 electrons, and the two across it 0.81 each on average. These counts move charge from anions to cations, so they compare only between sites with like neighbours, and to about 0.03 electron. In our tests an imbalance of under 0.2 electron followed the gradient poorly."]}, "run_times": {"this_property": ["r²SCAN+rVV10 single point with electric field gradients (12 atoms, 100 k-points, 800 eV cutoff): 41 s on 16 vCPUs (Intel Xeon).", "r²SCAN+rVV10 single point (12 atoms, 100 k-points): 10 s on 16 vCPUs (AMD EPYC).", "Together these used 14 vCPU-minutes."]}}